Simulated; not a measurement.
{"formula": "Rb2NpSbTe4", "space_group": "P2/m", "property": "effective masses", "method": {"name": "r²SCAN+rVV10 without spin–orbit coupling or phonons, as the bare bands' conductivity masses, averaged over each edge's carriers at 300 K", "program": "The DFT code and BoltzTraP2 26.3.1"}, "notes": ["A carrier's mass is the harmonic mean over directions.", "The distance to the next band is the least at one k-point, among the states within 0.1 eV of the edge.", "The moments are held in their order, which a real crystal may have lost at 300 K. Another order, even of nearly the same energy, can halve or double a heavy mass.", "In reality an actinide's 5f bands are much changed by spin–orbit coupling and by correlation, which are left out, so the figures for any edge that is made of them are only a rough guide.", "The remaining notes are on the crystal's structure and ground state.", "A partly filled 5f shell has several states in r²SCAN, and a calculation can end in one that is up to 0.1 eV per atom above the lowest, with another gap and another ranking of the magnetic orders.", "The ground state's moments on neptunium are the spins alone, without the orbital moments that spin–orbit coupling brings. The real moments on neptunium, and their order, may be quite different, or they may vanish.", "With moments on an open 5f shell, the gap in r²SCAN+rVV10 was typically one to two thirds of HSE06's in our tests, both without spin–orbit coupling, which may narrow them.", "With spin–orbit coupling a gap in r²SCAN+rVV10 is usually too narrow, so it needn't be nearer the real one than the gap without.", "r²SCAN+rVV10 can choose the wrong magnetic order, or give one to a crystal that really has none."], "caution": "Some of these results are doubtful; see the notes after them.", "structure": {"cell": {"a": 7.909, "b": 4.545, "c": 8.836, "beta": 107.16}, "sites": [["Rb", "1a", 0, 0, 0], ["Rb", "1e", 0.5, 0.5, 0], ["Np", "1f", 0, 0.5, 0.5], ["Sb", "1g", 0.5, 0, 0.5], ["Te", "2m", 0.2404, 0, 0.7053], ["Te", "2n", 0.2712, 0.5, 0.2987]], "relaxed_in": "r²SCAN+rVV10", "starting_structure": "a calculated one from the Alexandria database"}, "values": {"electron_mass_mₑ": 0.27, "electron_masses_by_direction_mₑ": {"along b": 0.15, "at 7° from a": 0.35, "at 7° from the normal to the ab plane": 0.64}, "electron_density_of_states_mass_mₑ": 0.33, "effective_density_of_conduction_states_at_300_K_per_cm3": 4.8e+18, "distance_to_the_next_conduction_band_of_its_spin_eV": 0.67, "hole_mass_mₑ": 8.7, "hole_masses_by_direction_mₑ": {"at 11° from the normal to the ab plane": 5.6, "along b": 9.2, "at 11° from a": 17}, "hole_density_of_states_mass_mₑ": 7.6, "effective_density_of_valence_states_at_300_K_per_cm3": 5.3e+20, "distance_to_the_next_valence_band_of_its_spin_eV": 0.0}, "ground_state": {"method": "r²SCAN+rVV10", "program": "dft", "energy_above_hull_meV_per_atom": 10, "magnetic_order": "antiferromagnetic"}, "notes_on_the_results": {"notes": ["The magnetic cell is twice as large as the crystal's primitive cell. That folds the bands, so the next band can be the same one, brought from another wavevector."], "on_the_method": {"known_error": "We have no test on magnets or on bands as narrow as its holes', whose masses depend strongly on the functional, and whose real carriers often hop as small polarons."}}, "run_times": {"this_property": ["r²SCAN+rVV10 single point with band energies, 6 runs (16 atoms, 72 k-points, spin-polarised): from 5.5 min (bands at 320 k-points) to 16 min (bands at 257 k-points) on 16 vCPUs, summing to 68 min.", "BoltzTraP2, band interpolation and Boltzmann transport (16 atoms, 10 bands, 721 irreducible k-points): 20 s on 4 vCPUs (AMD EPYC).", "Together these used 18 vCPU-hours."]}}